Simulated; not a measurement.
{"material": "Zr₃Cu₄Si₂ on InAlP₂(001)", "family": "metallic compounds on III–V and II–VI semiconductors", "design": {"semiconductor": "InAlP2", "face": "(001)", "contact": "Zr3Cu4Si2"}, "name": "Zr₃Cu₄Si₂ on InAlP₂(001)", "semiconductor": "InAlP2", "semiconductor_face": "(001)", "contact": "Zr3Cu4Si2", "contact_structure": "relaxed from COD 1539121", "contact_space_group": "P-62m", "spin": "none, so any magnetic order is left out", "terminating_element": null, "segregated_element": null, "method": "Periodic cells of alternating semiconductor and contact, each with two interfaces and its own orientation of the contact, which takes the strain. The learned potential PET-MAD chose each cell's endings and arrangement. Our DFT code then relaxed all but the semiconductor's middle in r²SCAN (PAW, 480 eV). A barrier joins r²SCAN's Fermi level to the bulk's HSE06 band edges through the electrostatic potential in that middle, with spin–orbit coupling in the valence edge. It and the interface energy are means of the cell's two interfaces. The interface energy is against the bulk semiconductor and the strained contact, whose strain energy is the learned potential's, at the chemical potentials given, which are in the middle of any range that is left free, and against the pure element for any added atoms. That with no reservoir has each cell at the potentials that favour it least, of those that the two crystals allow with the difference between the two mixed elements held as given. A relaxation has settled once its forces are under 0.12 eV/Å and the next step promises under 0.03 eV, or once they are under 0.35 eV/Å and two steps have gained under 0.03 eV.", "check_against_measurements": {"summary": "This method failed its comparison with measurements on such contacts. Against 47 published barriers of cleanly laid contacts on III–V crystals, nearly all pure metals and two on an antimony-covered face, it was 0.30 eV off (root mean square), and 0.19 eV too low on average. The difference between two contacts on one crystal was 0.22 eV off, which is worse than the 0.17 eV of predicting none, though the difference between two semiconductors under one metal did beat that. These compounds, the ordered alloys and interface energies are unchecked. So these values are this method's, and aren't known to be a real contact's.", "properties": {}}, "notes": ["every interface is clean and at 0 K; the search lets the outer 3 to 4 Å of each crystal mix, which for a reactive metal can take up most or all of the contact, as that may be only 11 Å thick", "the search is short and can miss the lowest arrangement, and the barriers have no image lowering or band bending", "the k-mesh is shifted to leave out the zone's centre, so states at a band's very edge aren't sampled; a negative barrier means that the Fermi level lies in the band, and its size is rough", "VASP supplied the band edges' small steps from the k-mesh to the true extrema, and the spin–orbit shift", "the two mixed elements' chemical potentials differ as the energies of formation of InP and AlP do, or as nearly as the contact allows", "InAlP₂ is an ordered crystal, which stands for the alloy with equal parts"], "caution": "Some of these results are doubtful; see the notes after them.", "electron_barrier_eV": 0.77, "hole_barrier_eV": 1.46, "hse06_band_gap_eV": 2.23, "interface_energy_J_per_m2": 0.26, "interface_energy_with_no_reservoir_J_per_m2": 1.41, "values_are": "means over the cells", "cells_without_a_result": 0, "barrier_standard_error_eV": 0.36, "barrier_standard_error_is": "from the difference between a cell's two interfaces", "chemical_potentials_against_the_elements_eV": {"In": -0.36, "Al": -1.1, "P": -0.36, "Zr": -0.57, "Cu": -0.42, "Si": -0.85}, "cells": [{"contact_face": "(10-10)", "contact_strains_percent": [0.6, -4.9], "area_angstrom2": 96.6, "formula": "Al24Cu32In24P54Si17Zr35", "electron_barrier_eV": 0.77, "hole_barrier_eV": 1.46, "interface_energy_J_per_m2": 0.26, "rough_electron_barriers_at_the_semiconductors_upper_and_lower_faces_from_the_field_in_its_middle_eV": [0.41, 1.14], "depth_of_the_deepest_atom_whose_bonding_differs_from_the_bulks_angstrom": 4.3, "k_mesh": [4, 2, 1], "largest_force_eV_per_angstrom": 0.095, "relaxation_settled": true, "thickest_mixed_layer_angstrom": 2.2, "contact_atoms": 84, "contact_atoms_over_3.6_angstrom_from_the_semiconductors": 48, "structure_from_the_learned_potential": {"lattice_angstrom": [[8.024, 0.0, 0.0], [0.0, 12.035, 0.0], [2.106, -5.386, 37.249]], "species": ["Cu", "Cu", "Cu", "Zr", "Zr", "Cu", "Cu", "Zr", "Zr", "Cu", "Cu", "Cu", "Cu", "Cu", "Cu", "Cu", "Si", "Si", "Si", "Si", "Zr", "Zr", "Zr", "Zr", "Zr", "Zr", "Zr", "Zr", "P", "P", "P", "P", "Si", "P", "P", "Zr", "In", "In", "In", "In", "In", "In", "P", "P", "P", "P", "P", "P", "Al", "Al", "Al", "Al", "Al", "Al", "P", "P", "P", "P", "P", "P", "In", "In", "In", "In", "In", "In", "P", "P", "P", "P", "P", "P", "Al", "Al", "Al", "Al", "Al", "Al", "P", "P", "P", "P", "P", "P", "In", "In", "In", "In", "In", "In", "P", "P", "P", "P", "P", "P", "Al", "Al", "Al", "Al", "Al", "Al", "P", "P", "P", "P", "P", "P", "In", "In", "In", "In", "In", "Al", "In", "P", "P", "P", "P", "P", "P", "Al", "Al", "Al", "Zr", "Al", "Zr", "Al", "P", "P", "Zr", "P", "P", "P", "P", "Zr", "Zr", "Zr", "Zr", "Zr", "Zr", "Zr", "Si", "Si", "Si", "Si", "Cu", "Cu", "Cu", "Cu", "Cu", "Zr", "Cu", "Zr", "Cu", "Cu", "Cu", "Cu", "Cu", "Zr", "Zr", "Cu", "Cu", "Cu", "Cu", "Cu", "Si", "Si", "Si", "Si", "Zr", "Zr", "Zr", "Zr", "Zr", "Zr", "Zr", "Zr", "Si", "Si", "Si", "Si", "Cu", "Cu", "Cu", "Cu"], "cartesian_positions_angstrom": [[0.017, 1.355, -16.076], [6.038, 11.972, -16.038], [2.02, 11.966, -16.051], [2.053, 3.452, -16.052], [6.001, 3.453, -16.051], [4.028, 7.365, -16.007], [4.026, 1.374, -16.033], [6.048, 9.389, -15.991], [2.006, 9.382, -15.987], [0.013, 7.375, -15.982], [6.049, 6.037, -15.923], [2.008, 6.04, -15.933], [4.027, 11.143, -14.791], [4.027, 5.17, -14.753], [0.018, 11.174, -14.756], [0.019, 5.188, -14.656], [0.015, 2.876, -14.336], [4.029, 8.884, -14.21], [0.014, 8.878, -14.156], [4.027, 2.94, -14.18], [5.922, 1.101, -13.703], [2.13, 1.1, -13.71], [5.965, 7.121, -13.373], [2.088, 7.121, -13.379], [6.048, 10.188, -12.709], [2.006, 10.19, -12.71], [1.903, 4.041, -12.612], [6.152, 4.04, -12.61], [4.025, 11.798, -12.545], [0.014, 11.906, -12.541], [4.025, 5.593, -12.494], [0.015, 5.85, -12.371], [0.016, 2.12, -12.094], [5.654, 8.251, -11.008], [2.396, 8.255, -11.012], [0.014, 7.86, -10.29], [2.038, 2.33, -9.998], [5.971, 2.339, -10.012], [2.171, 5.447, -9.888], [5.866, 5.459, -9.891], [2.136, 10.632, -9.76], [5.888, 10.623, -9.763], [8.014, 1.987, -8.417], [8.025, 9.931, -8.373], [4.011, 1.992, -8.342], [0.007, 6.06, -8.36], [4.018, 5.976, -8.235], [4.013, 10.104, -8.129], [8.026, 12.035, -7.053], [8.025, 3.947, -7.036], [4.015, 8.025, -7.015], [4.014, 3.97, -6.976], [4.016, 0.059, -6.924], [8.028, 8.02, -6.948], [6.054, 0.013, -5.694], [6.039, 4.007, -5.707], [6.01, 8.015, -5.698], [1.976, 0.013, -5.696], [1.99, 4.007, -5.708], [2.023, 8.015, -5.697], [6.018, 10.03, -4.14], [6.018, 2.006, -4.14], [6.018, 6.018, -4.14], [2.006, 10.03, -4.14], [2.006, 2.006, -4.14], [2.006, 6.018, -4.14], [0.0, 10.03, -2.588], [0.0, 2.006, -2.588], [0.0, 6.018, -2.588], [4.012, 10.03, -2.588], [4.012, 2.006, -2.588], [4.012, 6.018, -2.588], [0.0, 0.0, -1.294], [0.0, 4.012, -1.294], [0.0, 8.024, -1.294], [4.012, 12.035, -1.294], [4.012, 4.012, -1.294], [4.012, 8.024, -1.294], [6.018, 0.0, 0.0], [6.018, 4.012, 0.0], [6.018, 8.024, 0.0], [2.006, 0.0, 0.0], [2.006, 4.012, 0.0], [2.006, 8.024, 0.0], [6.018, 10.03, 1.552], [6.018, 2.006, 1.552], [6.018, 6.018, 1.552], [2.006, 10.03, 1.552], [2.006, 2.006, 1.552], [2.006, 6.018, 1.552], [0.0, 10.03, 3.104], [0.0, 2.006, 3.104], [0.0, 6.018, 3.104], [4.012, 10.03, 3.104], [4.012, 2.006, 3.104], [4.012, 6.018, 3.104], [0.0, 0.0, 4.398], [0.0, 4.012, 4.398], [0.0, 8.024, 4.398], [4.012, 12.035, 4.398], [4.012, 4.012, 4.398], [4.012, 8.024, 4.398], [6.021, 0.055, 5.8], [5.974, 3.94, 5.819], [6.039, 8.085, 5.542], [2.008, 0.115, 5.724], [1.994, 3.819, 5.674], [2.0, 8.058, 5.622], [2.025, 5.934, 6.93], [6.339, 6.209, 7.077], [2.087, 10.1, 7.122], [6.077, 9.918, 7.208], [1.918, 1.984, 7.513], [5.26, 3.712, 8.095], [5.969, 0.806, 8.351], [4.068, 6.035, 8.37], [0.176, 9.865, 8.732], [3.981, 9.777, 8.768], [0.276, 5.872, 8.762], [3.875, 2.116, 9.194], [0.084, 1.903, 9.314], [4.972, 7.796, 9.781], [7.412, 7.869, 9.805], [7.165, 4.066, 9.967], [2.196, 7.738, 9.88], [7.562, 11.547, 10.335], [4.218, 4.579, 10.537], [4.852, 11.216, 10.489], [6.151, 6.135, 11.637], [2.143, 5.961, 11.761], [4.09, 1.6, 12.006], [6.11, 9.54, 11.986], [2.126, 9.467, 11.993], [6.041, 3.253, 12.112], [2.198, 3.326, 12.096], [0.153, 1.75, 12.105], [4.112, 7.724, 12.518], [0.132, 7.733, 12.531], [0.103, 4.692, 13.138], [0.145, 10.79, 13.16], [4.083, 10.776, 13.263], [4.146, 4.668, 13.48], [6.129, 0.513, 13.739], [2.117, 0.545, 13.766], [6.136, 6.503, 14.002], [2.124, 6.504, 14.043], [2.143, 2.785, 14.365], [6.122, 8.83, 14.338], [2.13, 8.815, 14.339], [6.113, 2.756, 14.385], [0.114, 9.637, 15.566], [0.104, 1.041, 15.595], [0.115, 3.621, 15.624], [4.136, 1.03, 15.605], [2.114, 11.033, 15.604], [6.133, 11.028, 15.611], [4.125, 9.626, 15.622], [6.133, 4.965, 15.731], [2.123, 4.962, 15.729], [0.101, 7.055, 15.72], [4.144, 7.056, 15.739], [4.13, 3.573, 15.801], [2.112, 8.849, 17.012], [2.095, 2.815, 17.049], [6.143, 8.848, 17.015], [6.159, 2.814, 17.061], [2.117, 6.528, 17.518], [2.118, 0.511, 17.46], [6.14, 6.528, 17.536], [6.136, 0.506, 17.466], [0.121, 10.764, 17.938], [0.118, 4.743, 18.023], [4.123, 10.774, 17.956], [4.129, 4.772, 18.087], [0.124, 7.776, 18.915], [0.115, 1.718, 18.903], [4.122, 7.784, 18.907], [4.13, 1.729, 18.892], [2.119, 9.569, 19.383], [2.117, 3.494, 19.416], [6.136, 9.553, 19.363], [6.14, 3.502, 19.422], [2.121, 11.875, 19.873], [2.113, 5.814, 19.866], [6.137, 11.871, 19.86], [6.145, 5.821, 19.878]]}, "structure_relaxed_in_r2scan": {"lattice_angstrom": [[8.024, 0.0, 0.0], [0.0, 12.035, 0.0], [2.11, -5.339, 37.29]], "species": ["Cu", "Cu", "Cu", "Zr", "Zr", "Cu", "Cu", "Zr", "Zr", "Cu", "Cu", "Cu", "Cu", "Cu", "Cu", "Cu", "Si", "Si", "Si", "Si", "Zr", "Zr", "Zr", "Zr", "Zr", "Zr", "Zr", "Zr", "P", "P", "P", "P", "Si", "P", "P", "Zr", "In", "In", "In", "In", "In", "In", "P", "P", "P", "P", "P", "P", "Al", "Al", "Al", "Al", "Al", "Al", "P", "P", "P", "P", "P", "P", "In", "In", "In", "In", "In", "In", "P", "P", "P", "P", "P", "P", "Al", "Al", "Al", "Al", "Al", "Al", "P", "P", "P", "P", "P", "P", "In", "In", "In", "In", "In", "In", "P", "P", "P", "P", "P", "P", "Al", "Al", "Al", "Al", "Al", "Al", "P", "P", "P", "P", "P", "P", "In", "In", "In", "In", "In", "Al", "In", "P", "P", "P", "P", "P", "P", "Al", "Al", "Al", "Zr", "Al", "Zr", "Al", "P", "P", "Zr", "P", "P", "P", "P", "Zr", "Zr", "Zr", "Zr", "Zr", "Zr", "Zr", "Si", "Si", "Si", "Si", "Cu", "Cu", "Cu", "Cu", "Cu", "Zr", "Cu", "Zr", "Cu", "Cu", "Cu", "Cu", "Cu", "Zr", "Zr", "Cu", "Cu", "Cu", "Cu", "Cu", "Si", "Si", "Si", "Si", "Zr", "Zr", "Zr", "Zr", "Zr", "Zr", "Zr", "Zr", "Si", "Si", "Si", "Si", "Cu", "Cu", "Cu", "Cu"], "cartesian_positions_angstrom": [[0.015, 1.343, -16.073], [6.026, 11.962, -16.033], [2.025, 11.954, -16.05], [2.059, 3.472, -16.083], [5.99, 3.474, -16.08], [4.027, 7.346, -16.01], [4.024, 1.365, -16.052], [6.037, 9.377, -15.983], [2.014, 9.371, -15.982], [0.013, 7.366, -15.979], [6.045, 6.055, -15.866], [2.007, 6.056, -15.884], [4.024, 11.117, -14.781], [4.022, 5.164, -14.735], [0.015, 11.187, -14.757], [0.017, 5.181, -14.629], [0.015, 2.869, -14.337], [4.026, 8.853, -14.187], [0.012, 8.879, -14.143], [4.024, 2.94, -14.191], [5.892, 1.099, -13.698], [2.155, 1.095, -13.711], [5.97, 7.107, -13.34], [2.081, 7.106, -13.347], [6.041, 10.201, -12.703], [2.008, 10.2, -12.704], [1.929, 4.012, -12.572], [6.124, 4.012, -12.571], [4.022, 11.805, -12.537], [0.014, 11.911, -12.523], [4.024, 5.612, -12.457], [0.016, 5.812, -12.331], [0.017, 2.116, -12.102], [5.65, 8.276, -10.99], [2.393, 8.278, -10.991], [0.01, 7.797, -10.379], [2.088, 2.23, -10.027], [5.927, 2.236, -10.042], [2.182, 5.416, -9.891], [5.854, 5.423, -9.895], [2.118, 10.681, -9.766], [5.914, 10.674, -9.765], [8.017, 1.976, -8.425], [8.029, 9.968, -8.367], [4.013, 2.004, -8.29], [0.006, 6.048, -8.377], [4.017, 5.985, -8.231], [4.015, 10.128, -8.151], [8.025, 12.045, -7.051], [8.024, 3.938, -7.058], [4.015, 8.046, -7.028], [4.014, 3.979, -6.963], [4.014, 0.064, -6.906], [8.028, 8.024, -6.97], [6.054, 0.01, -5.676], [6.043, 4.012, -5.698], [6.013, 8.019, -5.694], [1.973, 0.01, -5.677], [1.983, 4.012, -5.7], [2.017, 8.019, -5.694], [6.018, 10.03, -4.14], [6.018, 2.006, -4.14], [6.018, 6.018, -4.14], [2.006, 10.03, -4.14], [2.006, 2.006, -4.14], [2.006, 6.018, -4.14], [0.0, 10.03, -2.588], [0.0, 2.006, -2.588], [0.0, 6.018, -2.588], [4.012, 10.03, -2.588], [4.012, 2.006, -2.588], [4.012, 6.018, -2.588], [0.0, 0.0, -1.294], [0.0, 4.012, -1.294], [0.0, 8.024, -1.294], [4.012, 12.035, -1.294], [4.012, 4.012, -1.294], [4.012, 8.024, -1.294], [6.018, 0.0, 0.0], [6.018, 4.012, 0.0], [6.018, 8.024, 0.0], [2.006, 0.0, 0.0], [2.006, 4.012, 0.0], [2.006, 8.024, 0.0], [6.018, 10.03, 1.552], [6.018, 2.006, 1.552], [6.018, 6.018, 1.552], [2.006, 10.03, 1.552], [2.006, 2.006, 1.552], [2.006, 6.018, 1.552], [0.0, 10.03, 3.104], [0.0, 2.006, 3.104], [0.0, 6.018, 3.104], [4.012, 10.03, 3.104], [4.012, 2.006, 3.104], [4.012, 6.018, 3.104], [0.0, 0.0, 4.398], [0.0, 4.012, 4.398], [0.0, 8.024, 4.398], [4.012, 12.035, 4.398], [4.012, 4.012, 4.398], [4.012, 8.024, 4.398], [6.019, 0.054, 5.793], [5.974, 3.904, 5.819], [6.038, 8.073, 5.559], [2.009, 0.106, 5.724], [1.992, 3.833, 5.67], [2.002, 8.064, 5.626], [2.034, 5.94, 6.948], [6.347, 6.171, 7.06], [2.085, 10.096, 7.143], [6.079, 9.932, 7.203], [1.935, 1.988, 7.505], [5.203, 3.755, 8.09], [5.998, 0.805, 8.338], [4.095, 6.055, 8.378], [0.152, 9.835, 8.722], [4.008, 9.801, 8.764], [0.253, 5.863, 8.741], [3.899, 2.087, 9.174], [0.097, 1.908, 9.315], [4.972, 7.845, 9.824], [7.411, 7.844, 9.827], [7.146, 4.061, 9.953], [2.193, 7.727, 9.874], [7.576, 11.496, 10.351], [4.22, 4.555, 10.559], [4.822, 11.242, 10.495], [6.118, 6.157, 11.653], [2.172, 5.962, 11.75], [4.061, 1.62, 12.026], [6.107, 9.527, 11.911], [2.127, 9.478, 11.922], [6.031, 3.245, 12.079], [2.192, 3.386, 12.063], [0.152, 1.753, 12.11], [4.095, 7.726, 12.538], [0.164, 7.717, 12.516], [0.087, 4.685, 13.197], [0.156, 10.81, 13.167], [4.056, 10.796, 13.242], [4.17, 4.708, 13.515], [6.126, 0.521, 13.729], [2.112, 0.565, 13.743], [6.144, 6.523, 13.994], [2.132, 6.498, 14.047], [2.148, 2.812, 14.335], [6.126, 8.856, 14.294], [2.124, 8.822, 14.324], [6.119, 2.772, 14.369], [0.112, 9.635, 15.538], [0.105, 1.084, 15.596], [0.119, 3.652, 15.655], [4.137, 1.047, 15.608], [2.112, 11.047, 15.596], [6.145, 11.045, 15.605], [4.13, 9.656, 15.589], [6.136, 4.98, 15.738], [2.139, 4.966, 15.75], [0.112, 7.074, 15.728], [4.143, 7.112, 15.75], [4.136, 3.57, 15.823], [2.116, 8.849, 17.035], [2.099, 2.809, 17.086], [6.145, 8.854, 17.041], [6.161, 2.814, 17.101], [2.118, 6.522, 17.543], [2.117, 0.504, 17.469], [6.145, 6.531, 17.556], [6.139, 0.504, 17.471], [0.119, 10.748, 17.896], [0.114, 4.751, 18.062], [4.126, 10.753, 17.924], [4.134, 4.769, 18.096], [0.127, 7.784, 18.955], [0.12, 1.697, 18.945], [4.121, 7.787, 18.943], [4.126, 1.704, 18.926], [2.118, 9.578, 19.41], [2.122, 3.494, 19.441], [6.14, 9.569, 19.384], [6.139, 3.493, 19.448], [2.121, 11.882, 19.876], [2.116, 5.818, 19.891], [6.137, 11.882, 19.849], [6.144, 5.819, 19.895]]}}], "notes_on_the_results": {"notes": ["in cell 1 the two interfaces together are rich in the semiconductor's anions, as the search could choose among a face's endings and add atoms; a real contact with fewer to draw on could have another barrier", "in its cell the two crystals have mixed, so the interface isn't abrupt: the barrier there is that of the mixed layer found, and not of the contact's own crystal and face, and the interface energy includes the heat of that reaction, as far as this thin cell and short search let it go", "the search could add or remove atoms at the chemical potentials given, as if from a reservoir, and the interface energy includes what that gained; had the two crystals been their only source, with pure elements left over or the alloy's proportions shifted, the same cells would give 1.41 J/m², or less if those elements reacted in turn", "along (001) this ordered alloy is a stack of pure planes, and the search tried only three of each face's four endings, so which parent compound's layer meets the contact, and a surplus of up to a plane, may come from that limit or from only a slight preference"]}, "run_times": ["structure search with the learned potential PET-MAD (186 atoms): 739 s on 16 vCPUs (Intel Xeon).", "r²SCAN relaxation in our DFT code (186 atoms): 160 s on 16 vCPUs (AMD EPYC).", "r²SCAN single point in our DFT code (186 atoms): 907 s on 16 vCPUs (AMD EPYC)."]}